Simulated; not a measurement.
{"material": "monolayer MoTe₂ on TaS₂", "family": "contacts to monolayer semiconductors", "design": {"channel": "MoTe2", "contact": "TaS2", "face": null}, "system": "monolayer MoTe₂ on TaS₂", "channel": "MoTe₂", "contact": "TaS₂", "contact_structure": "2H", "contact_face": "(0001)", "method": "One unstrained sheet on a slab of the contact, relaxed in r²SCAN+rVV10 by our DFT code, with 0.1 eV of Gaussian smearing, from a structure that the learned potential PET-MAD had chosen and relaxed. The free sheet's HSE06 band edges, with spin–orbit shifts from r²SCAN in VASP, are placed by the electrostatic potential at the sheet's innermost atoms. The values are the cells' weighted mean.", "check_against_measurements": {"summary": "Against published spectra of 18 monolayers on clean conductors (such as those of Bruix et al.), hole barriers were 0.20 eV off (root mean square, and 0.64 at worst), and the change from one channel to another 0.13 eV off, while three monolayer transistors' electron barriers (Xing et al. and Liu et al.) were 0.16 to 0.63 eV under the calculated ones. The change from one contact to another is much less sure: in those spectra it was 0.23 eV off, no better than predicting no change (0.20), and in devices, mostly of thicker flakes that were calculated as one sheet, it was 0.34 eV off against 0.42, a gain that rests on one laboratory's series, with only 5 of 14 large calculated changes measured at half their size or more. One more measured contact gave no result, as its relaxation didn't settle. A later comparison, with one spectrum each of MoSSe, WSSe, PtTe₂, phosphorene, arsenene and PbI₂ (such as that of Sakano et al.), was worse: their hole barriers were 0.38 eV off (0.73 for phosphorene), and a change of channel 0.41 eV, against 0.73 for predicting none. Beyond those, only the dichalcogenides of Mo and W, PtSe₂, InSe and GaSe were compared. The other properties, the metallic compounds and most of the other contacts weren't.", "properties": {"electron barrier": {"bar": "missed, with an error of 0.23 eV in a change of contact in spectra, against 0.20 for predicting no change, though it met the bar in devices and, over all the spectra, for a change of channel", "least_change_taken_as_resolved": "0.45 eV"}, "hole barrier": {"bar": "missed, with an error of 0.23 eV in a change of contact in spectra, against 0.20 for predicting no change, though it met the bar in devices and, over all the spectra, for a change of channel", "least_change_taken_as_resolved": "0.45 eV"}}, "failed": {"a barrier's change between two contacts, against spectra": "an error in a change of 0.23 eV, against a bar of 0.40 and 0.20 for predicting no change, though it beat that against devices"}}, "limits": "This is an ideal, clean and static contact to an undoped sheet, unlike a metal that is evaporated straight onto one. The free sheet's edges are moved rigidly, which leaves out the contact's screening of the gap and the mixing of their states. Barriers read from transistors can be far lower. Only pure Fe, Co and Ni have spin, and no charge density wave is looked for, though a contact's free top layer can relax into one. The sheet can shift one thin slab's work function by up to about 0.3 eV.", "definitions": "The electron barrier is the sheet's conduction edge less the Fermi level, and the hole barrier the Fermi level less its valence edge. The spacing is between the two facing planes of atoms. The work of separation parts the two without letting either relax.", "free_sheet": {"structure": "2H", "lattice_A": [3.539, 3.539], "ionisation_energy_eV": 5.079, "electron_affinity_eV": 3.703}, "values": {"electron_barrier_eV": 1.394, "hole_barrier_eV": -0.018, "work_function_of_slab_underside_eV": 6.09, "vacuum_level_change_on_adding_sheet_eV": -0.982, "rigid_work_of_separation_J_per_m2": 0.35, "spacing_between_outer_planes_A": 3.456}, "cells": [{"contact_thickness": "2 layers", "contact_strains": [0.0353, -0.0416], "area_A2": 151.83, "weight": 1, "values": {"electron_barrier_eV": 1.394, "hole_barrier_eV": -0.018, "work_function_of_slab_underside_eV": 6.09, "vacuum_level_change_on_adding_sheet_eV": -0.982, "rigid_work_of_separation_J_per_m2": 0.35, "spacing_between_outer_planes_A": 3.456}, "largest_force_eV_per_A": 0.02, "structure_from_learned_potential": {"cell_A": [[-10.616, -6.129, 0.0], [3.539, -12.259, 0.0], [0.0, 0.0, 30.4]], "symbols": ["Mo", "Te", "Te", "Mo", "Te", "Te", "Mo", "Te", "Te", "Mo", "Te", "Te", "Mo", "Te", "Te", "Mo", "Te", "Te", "Mo", "Te", "Te", "Mo", "Te", "Te", "Mo", "Te", "Te", "Mo", "Te", "Te", "Mo", "Te", "Te", "Mo", "Te", "Te", "Mo", "Te", "Te", "Mo", "Te", "Te", "S", "S", "S", "S", "S", "S", "S", "S", "S", "S", "S", "S", "S", "S", "S", "S", "Ta", "Ta", "Ta", "Ta", "Ta", "Ta", "Ta", "Ta", "Ta", "Ta", "Ta", "Ta", "Ta", "Ta", "Ta", "Ta", "S", "S", "S", "S", "S", "S", "S", "S", "S", "S", "S", "S", "S", "S", "S", "S", "S", "S", "S", "S", "S", "S", "S", "S", "S", "S", "S", "S", "S", "S", "S", "S", "Ta", "Ta", "Ta", "Ta", "Ta", "Ta", "Ta", "Ta", "Ta", "Ta", "Ta", "Ta", "Ta", "Ta", "Ta", "Ta", "S", "S", "S", "S", "S", "S", "S", "S", "S", "S", "S", "S", "S", "S", "S", "S"], "positions_A": [[-9.185, -27.954, 21.594], [-9.173, -25.914, 23.384], [-9.178, -25.913, 19.786], [-10.944, -24.894, 21.594], [-10.934, -22.855, 23.392], [-10.929, -22.843, 19.802], [-12.708, -21.832, 21.608], [-12.715, -19.786, 23.398], [-12.714, -19.784, 19.818], [-7.406, -24.892, 21.587], [-7.401, -22.855, 23.389], [-7.398, -22.841, 19.789], [-9.166, -21.823, 21.601], [-9.173, -19.785, 23.399], [-9.169, -19.772, 19.807], [-10.945, -18.756, 21.608], [-10.951, -16.714, 23.392], [-10.955, -16.718, 19.797], [-3.874, -24.9, 21.596], [-3.87, -22.857, 23.39], [-3.875, -22.856, 19.792], [-5.636, -21.827, 21.598], [-5.632, -19.791, 23.398], [-5.632, -19.782, 19.796], [-7.401, -18.763, 21.608], [-7.409, -16.723, 23.398], [-7.402, -16.731, 19.799], [-9.178, -15.702, 21.596], [-9.18, -13.66, 23.385], [-9.177, -13.666, 19.789], [-2.107, -21.828, 21.598], [-2.092, -19.79, 23.393], [-2.1, -19.787, 19.79], [-3.864, -18.77, 21.605], [-3.861, -16.729, 23.4], [-3.854, -16.732, 19.808], [-5.636, -15.712, 21.607], [-5.642, -13.664, 23.394], [-5.639, -13.678, 19.806], [-3.876, -12.636, 21.605], [-3.874, -10.591, 23.39], [-3.886, -10.594, 19.799], [-7.166, -6.87, 16.397], [-4.749, -4.579, 16.367], [-2.312, -2.3, 16.374], [0.131, 0.014, 16.399], [-6.256, -9.939, 16.394], [-3.842, -7.649, 16.399], [-1.424, -5.356, 16.405], [1.02, -3.051, 16.41], [-5.373, -12.996, 16.365], [-2.938, -10.722, 16.371], [-0.521, -8.422, 16.411], [1.916, -6.108, 16.412], [-4.514, -16.056, 16.368], [-2.075, -13.782, 16.338], [0.362, -11.495, 16.381], [2.796, -9.171, 16.402], [-5.736, -8.137, 14.838], [-3.307, -5.849, 14.833], [-0.868, -3.555, 14.84], [-9.057, -7.378, 14.846], [-4.844, -11.196, 14.815], [-2.412, -8.905, 14.834], [0.016, -6.613, 14.854], [-8.166, -10.437, 14.85], [-3.972, -14.268, 14.795], [-1.525, -11.973, 14.801], [0.902, -9.675, 14.842], [-7.286, -13.5, 14.838], [-6.633, -5.079, 14.817], [-4.189, -2.788, 14.798], [1.787, -12.747, 14.827], [-6.409, -16.57, 14.832], [-7.167, -6.888, 13.28], [-4.73, -4.596, 13.262], [-2.278, -2.291, 13.268], [0.145, 0.011, 13.282], [-6.28, -9.935, 13.282], [-3.841, -7.648, 13.282], [-1.402, -5.356, 13.29], [1.029, -3.052, 13.293], [-5.401, -12.998, 13.262], [-2.95, -10.698, 13.264], [-0.515, -8.407, 13.291], [1.907, -6.107, 13.296], [-4.518, -16.08, 13.26], [-2.07, -13.774, 13.243], [0.378, -11.472, 13.27], [2.792, -9.173, 13.284], [-5.382, -6.385, 10.121], [-2.949, -4.086, 10.121], [-0.516, -1.788, 10.121], [-8.7, -5.619, 10.121], [-4.497, -9.449, 10.121], [-2.064, -7.151, 10.121], [0.369, -4.852, 10.121], [-7.815, -8.683, 10.121], [-3.612, -12.514, 10.121], [-1.18, -10.216, 10.121], [1.253, -7.917, 10.121], [-6.93, -11.748, 10.121], [-2.728, -15.579, 10.121], [-0.295, -13.28, 10.121], [2.138, -10.982, 10.121], [-6.045, -14.813, 10.121], [-5.898, -8.172, 8.564], [-3.465, -5.874, 8.564], [-1.032, -3.576, 8.564], [-9.216, -7.406, 8.564], [-5.013, -11.237, 8.564], [-2.58, -8.939, 8.564], [-0.147, -6.64, 8.564], [-8.331, -10.471, 8.564], [-4.129, -14.302, 8.564], [-1.696, -12.003, 8.564], [0.737, -9.705, 8.564], [-7.446, -13.536, 8.564], [-6.783, -5.108, 8.564], [-4.35, -2.809, 8.564], [1.622, -12.77, 8.564], [-6.562, -16.6, 8.564], [-5.382, -6.385, 7.0], [-2.949, -4.086, 7.0], [-0.516, -1.788, 7.0], [-8.7, -5.619, 7.0], [-4.497, -9.449, 7.0], [-2.064, -7.151, 7.0], [0.369, -4.852, 7.0], [-7.815, -8.683, 7.0], [-3.612, -12.514, 7.0], [-1.18, -10.216, 7.0], [1.253, -7.917, 7.0], [-6.93, -11.748, 7.0], [-2.728, -15.579, 7.0], [-0.295, -13.28, 7.0], [2.138, -10.982, 7.0], [-6.045, -14.813, 7.0]]}, "structure_after_dft": {"cell_A": [[-10.616, -6.129, 0.0], [3.539, -12.259, 0.0], [0.0, 0.0, 30.4]], "symbols": ["Mo", "Te", "Te", "Mo", "Te", "Te", "Mo", "Te", "Te", "Mo", "Te", "Te", "Mo", "Te", "Te", "Mo", "Te", "Te", "Mo", "Te", "Te", "Mo", "Te", "Te", "Mo", "Te", "Te", "Mo", "Te", "Te", "Mo", "Te", "Te", "Mo", "Te", "Te", "Mo", "Te", "Te", "Mo", "Te", "Te", "S", "S", "S", "S", "S", "S", "S", "S", "S", "S", "S", "S", "S", "S", "S", "S", "Ta", "Ta", "Ta", "Ta", "Ta", "Ta", "Ta", "Ta", "Ta", "Ta", "Ta", "Ta", "Ta", "Ta", "Ta", "Ta", "S", "S", "S", "S", "S", "S", "S", "S", "S", "S", "S", "S", "S", "S", "S", "S", "S", "S", "S", "S", "S", "S", "S", "S", "S", "S", "S", "S", "S", "S", "S", "S", "Ta", "Ta", "Ta", "Ta", "Ta", "Ta", "Ta", "Ta", "Ta", "Ta", "Ta", "Ta", "Ta", "Ta", "Ta", "Ta", "S", "S", "S", "S", "S", "S", "S", "S", "S", "S", "S", "S", "S", "S", "S", "S"], "positions_A": [[-9.186, -27.955, 21.561], [-9.175, -25.912, 23.352], [-9.181, -25.914, 19.752], [-10.944, -24.896, 21.559], [-10.933, -22.854, 23.36], [-10.93, -22.844, 19.771], [-12.706, -21.833, 21.574], [-12.714, -19.785, 23.368], [-12.712, -19.784, 19.789], [-7.408, -24.893, 21.55], [-7.403, -22.854, 23.356], [-7.398, -22.839, 19.759], [-9.166, -21.821, 21.566], [-9.171, -19.782, 23.367], [-9.167, -19.767, 19.777], [-10.942, -18.756, 21.575], [-10.951, -16.711, 23.361], [-10.955, -16.717, 19.769], [-3.874, -24.9, 21.562], [-3.873, -22.857, 23.36], [-3.877, -22.855, 19.763], [-5.636, -21.826, 21.566], [-5.631, -19.79, 23.369], [-5.631, -19.78, 19.765], [-7.396, -18.762, 21.575], [-7.408, -16.72, 23.367], [-7.399, -16.728, 19.769], [-9.176, -15.702, 21.562], [-9.183, -13.657, 23.353], [-9.177, -13.666, 19.756], [-2.108, -21.83, 21.567], [-2.091, -19.789, 23.363], [-2.102, -19.79, 19.761], [-3.861, -18.772, 21.573], [-3.859, -16.728, 23.369], [-3.853, -16.733, 19.776], [-5.631, -15.712, 21.574], [-5.643, -13.662, 23.363], [-5.637, -13.676, 19.778], [-3.874, -12.636, 21.574], [-3.874, -10.59, 23.362], [-3.888, -10.596, 19.772], [-7.202, -6.838, 16.332], [-4.788, -4.54, 16.293], [-2.346, -2.267, 16.294], [0.099, 0.04, 16.33], [-6.286, -9.904, 16.322], [-3.876, -7.616, 16.331], [-1.458, -5.318, 16.326], [0.989, -3.017, 16.336], [-5.402, -12.957, 16.283], [-2.964, -10.69, 16.296], [-0.546, -8.392, 16.335], [1.89, -6.07, 16.33], [-4.55, -16.02, 16.294], [-2.109, -13.744, 16.259], [0.334, -11.47, 16.305], [2.771, -9.139, 16.324], [-5.776, -8.093, 14.766], [-3.349, -5.819, 14.763], [-0.896, -3.514, 14.762], [-9.092, -7.342, 14.766], [-4.874, -11.149, 14.739], [-2.447, -8.868, 14.765], [-0.016, -6.581, 14.785], [-8.198, -10.39, 14.773], [-4.003, -14.242, 14.717], [-1.552, -11.937, 14.721], [0.877, -9.656, 14.768], [-7.317, -13.474, 14.762], [-6.676, -5.055, 14.745], [-4.225, -2.755, 14.719], [1.761, -12.716, 14.745], [-6.444, -16.558, 14.756], [-7.204, -6.856, 13.201], [-4.771, -4.563, 13.188], [-2.317, -2.262, 13.188], [0.111, 0.04, 13.196], [-6.312, -9.9, 13.206], [-3.876, -7.617, 13.21], [-1.443, -5.325, 13.222], [0.992, -3.02, 13.212], [-5.431, -12.958, 13.189], [-2.978, -10.664, 13.187], [-0.545, -8.377, 13.223], [1.873, -6.071, 13.226], [-4.556, -16.044, 13.184], [-2.105, -13.739, 13.163], [0.348, -11.442, 13.188], [2.762, -9.139, 13.209], [-5.382, -6.385, 10.223], [-2.949, -4.086, 10.223], [-0.516, -1.788, 10.223], [-8.7, -5.619, 10.223], [-4.497, -9.449, 10.223], [-2.064, -7.151, 10.223], [0.369, -4.852, 10.223], [-7.815, -8.683, 10.223], [-3.612, -12.514, 10.223], [-1.18, -10.216, 10.223], [1.253, -7.917, 10.223], [-6.93, -11.748, 10.223], [-2.728, -15.579, 10.223], [-0.295, -13.28, 10.223], [2.138, -10.982, 10.223], [-6.045, -14.813, 10.223], [-5.898, -8.172, 8.669], [-3.465, -5.874, 8.669], [-1.032, -3.576, 8.669], [-9.216, -7.406, 8.669], [-5.013, -11.237, 8.669], [-2.58, -8.939, 8.669], [-0.147, -6.64, 8.669], [-8.331, -10.471, 8.669], [-4.129, -14.302, 8.669], [-1.696, -12.003, 8.669], [0.737, -9.705, 8.669], [-7.446, -13.536, 8.669], [-6.783, -5.108, 8.669], [-4.35, -2.809, 8.669], [1.622, -12.77, 8.669], [-6.562, -16.6, 8.669], [-5.382, -6.385, 7.106], [-2.949, -4.086, 7.106], [-0.516, -1.788, 7.106], [-8.7, -5.619, 7.106], [-4.497, -9.449, 7.106], [-2.064, -7.151, 7.106], [0.369, -4.852, 7.106], [-7.815, -8.683, 7.106], [-3.612, -12.514, 7.106], [-1.18, -10.216, 7.106], [1.253, -7.917, 7.106], [-6.93, -11.748, 7.106], [-2.728, -15.579, 7.106], [-0.295, -13.28, 7.106], [2.138, -10.982, 7.106], [-6.045, -14.813, 7.106]]}}], "notes_on_the_results": {"notes": ["in the slab's own method the sheet's valence edge lies at +0.02 eV from the Fermi level, so with 0.1 eV of smearing holes enter that band and hold the Fermi level there; the hole barrier uses HSE06's edge with its spin–orbit shift, which lies at +0.00 eV from that one"]}, "run_times": ["starting structure from the learned potential PET-MAD (138 atoms): 43 s on 16 vCPUs (Intel Xeon).", "r²SCAN+rVV10 relaxation in our DFT code (138 atoms): 1,424 s on 60 vCPUs (AMD EPYC).", "r²SCAN+rVV10 single point in our DFT code (138 atoms): 426 s on 60 vCPUs (AMD EPYC).", "r²SCAN+rVV10 single points on the whole and its two parts in our DFT code (138 atoms): 461 s on 60 vCPUs (AMD EPYC)."]}